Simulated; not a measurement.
{"material": "amorphous La₂O₃", "defect": "Y in place of La", "method": "These results are calculated by density functional theory, in the hybrid HSE06 unless a key names another functional. The film is modelled by 6 periodic cells, with no surface, which were chosen from 9 for a low energy and a wide gap. First the learned potential PET-MAD-S 1.6 quenched them from the melt at about 400 K/ps, with springs to keep hot anions from pairing. r²SCAN then aged each by keeping whichever of over 100 local disturbances lowered it, and r²SCAN+rVV10 relaxed it to zero stress. Plain r²SCAN then relaxed its atoms once more. Each site is a random La atom of a cell. The film only relaxes about the defect, and isn't melted or annealed with it, so an impurity that was there during growth may be bonded otherwise. Our plane-wave PAW DFT code relaxed each charge at fixed volume and spin, first in r²SCAN (500 eV) from distorted starts and from the neighbouring charges' structures, and then in HSE06 (450 eV) from the best of those, at Γ. Spin–orbit coupling and zero-point motion are left out. Charged cells have Kumagai and Oba's correction, and vertical levels that of Gake et al., both in our own code, with the film's dielectric constants from perturbation theory in r²SCAN, at Γ in one to three of its cells.", "known_error": "In our tests, mostly on vacancies, H and main-group guests in oxides and nitrides, a site's thermodynamic level in HSE06 moved by 0.05 eV in VASP at the same structures (root mean square), by 0.2 in a cell four times as large, and by 0.2 with 60% more starts, which moved a mean of six sites by 0.1. Most hardly moved, and a few by 1 eV or more. Those starts moved HSE06's vertical levels by 0.4 eV, and formation energies in both HSE06 and r²SCAN by 0.2, apart from two sites in Si₃N₄. Where we compared them, HSE06's gaps of such cells lay from about 1.5 eV under measured ones (SiO₂ and AlN) to about 1 over (Nb₂O₅), so whether a level near an edge is in a real film's gap isn't settled.", "check_against_measurements": "In HSE06, eleven vertical levels in amorphous oxides were 0.9 eV from measured absorption, photoemission and detrapping energies (root mean square), which misses our bar of 0.6, though an absorption also has the attraction that these leave out. The error in a change was 1.2 eV, against 2.1 for predicting none. HSE06's thermodynamic levels in two silicate glasses failed against redox potentials in melts: under 80% of pairs were in order, and changes were worse than predicting none. A melt compensates each charge and these cells don't, and the errors follow the defect's charge, by about 1 eV for each unit.", "definitions": "A level is the Fermi level at which two relaxed charges are equal in energy, whatever barrier lies between them. A vertical level keeps the atoms of its first charge, and has no attraction between electron and hole. Each method's edges are its own highest filled and lowest empty levels of the same cell with nothing added. They can be tail states, and they and the film's own traps can lie on the miscoordinated atoms that a fast quench leaves. U is the level at which a charge gains an electron less that at which it loses one. It is given only at sites where every carrier is on or beside the defect, and the spin on the Y changes in both steps with no bond between anions made or broken, so its mean needn't be the difference of the mean levels. A carrier counts as spread if under about half of it lies in a sphere of 15 atoms' volume. So small a cell can't hold a shallow, hydrogen-like state. A state with no unpaired electron is spin-restricted. Each method has its own state of each charge, which is the lowest that it found, except that one with a spread carrier has to be 0.7 eV lower to count, and one with a carrier trapped elsewhere 0.5 eV. Charges that weren't tried can be lower, as the film itself can trap further carriers. A bond is any contact within 0.45 Å of the covalent radii's sum that no third atom bridges at over 80°. Formation energies have the Fermi level at the method's own valence edge, and exchange atoms with hcp Y and double hcp La. They leave out what the glass itself gained, where undoing the defect shows a gain. If the Y held all the change, its formal valence would be the charge plus 3. An atom's spin or share is that in its Voronoi cell.", "charges_tried": ["+1", "0", "−1"], "site": "3 of 6", "place_angstrom": [10.28, 0.56, 11.14], "bonds_of_the_La_that_was_there_in_r2scan": "O at 2.31, O at 2.37, O at 2.43, O at 2.52, O at 2.54, O at 2.58, O at 2.59 Å", "the_host_cells_atoms_by_number_of_bonds_in_r2scan": {"La": {"5": 4, "6": 26, "7": 11, "8": 1}, "O": {"3": 3, "4": 49, "5": 10, "6": 1}}, "structure_before_relaxing_made_from_the_r2scan_host": {"lattice_angstrom": [[12.016, 0.162, -0.108], [0.164, 12.496, -0.089], [-0.107, -0.09, 12.37]], "positions_angstrom": {"La1": [8.09, 1.04, 2.44], "La2": [10.42, 8.41, 5.29], "La3": [-0.1, 2.39, 2.33], "La4": [3.98, 11.62, 10.92], "La5": [6.99, 3.82, 8.95], "La6": [6.84, 1.63, 11.67], "La7": [10.46, 0.33, 5.22], "La8": [6.87, 6.96, 11.58], "La9": [8.24, 8.17, 2.29], "La10": [6.95, 2.65, 5.37], "La11": [9.88, 7.03, 9.17], "La12": [1.73, 8.96, 7.64], "La13": [0.61, 5.46, 6.5], "La14": [4.09, 5.59, 7.23], "La15": [5.44, 10.59, 2.0], "La16": [4.31, 4.54, 11.42], "La17": [10.5, 10.83, 1.85], "La18": [5.06, 8.24, 4.88], "La19": [2.74, 5.06, 3.24], "La20": [1.53, 2.1, 5.25], "La21": [1.36, 2.12, 11.33], "La22": [0.82, 9.83, 11.17], "La23": [10.09, 4.97, 3.71], "La24": [1.81, 8.53, 3.94], "La25": [10.39, 3.1, 8.25], "La26": [7.29, 0.26, 8.06], "La27": [10.23, 10.38, 8.37], "La28": [7.69, 10.49, 11.68], "La29": [0.91, -0.04, 8.38], "La30": [6.61, 9.13, 8.41], "La31": [4.17, 1.62, 1.96], "La32": [3.94, 2.12, 8.11], "La33": [3.46, 7.8, 0.71], "La34": [1.84, 11.6, 1.88], "La35": [6.62, 4.45, 1.97], "La36": [7.77, 6.21, 6.21], "La37": [7.89, 10.69, 4.97], "La38": [4.38, 11.75, 5.57], "La39": [9.56, 4.2, 12.11], "La40": [11.58, 7.22, 1.03], "La41": [1.01, 6.06, 10.17], "O42": [9.82, 9.05, 0.65], "O43": [1.26, 7.61, 11.94], "O44": [11.86, 8.51, 9.18], "O45": [8.92, 2.59, 10.29], "O46": [5.72, 7.41, 7.06], "O47": [6.34, 10.86, 6.94], "O48": [0.58, 9.56, 2.28], "O49": [10.22, 6.06, 5.81], "O50": [6.15, 2.35, 3.12], "O51": [3.91, 8.79, 2.81], "O52": [0.32, 0.38, 3.64], "O53": [2.62, 3.73, 6.58], "O54": [11.26, 2.4, 12.38], "O55": [11.62, 11.53, 9.78], "O56": [3.37, 6.47, 4.98], "O57": [8.02, 0.51, 4.67], "O58": [4.53, 4.22, 9.1], "O59": [2.13, 6.62, 8.14], "O60": [2.72, 0.95, 9.76], "O61": [5.93, 1.59, 9.54], "O62": [8.09, 8.43, 10.17], "O63": [5.25, 2.86, 0.33], "O64": [6.81, 4.64, 11.18], "O65": [5.87, 10.48, 10.16], "O66": [5.72, 10.38, 4.26], "O67": [11.59, 5.16, 8.44], "O68": [8.32, 2.35, 7.31], "O69": [7.88, 10.73, 2.4], "O70": [11.08, 4.86, 1.6], "O71": [0.34, 4.13, 4.52], "O72": [11.8, 1.82, 9.55], "O73": [8.12, 6.11, 1.14], "O74": [1.67, 6.81, 2.33], "O75": [3.26, 9.58, 5.79], "O76": [7.74, 4.77, 4.2], "O77": [6.17, 4.46, 6.73], "O78": [0.59, 7.74, 5.82], "O79": [8.89, 12.37, 12.69], "O80": [10.71, 6.13, 11.22], "O81": [5.46, 1.21, 6.56], "O82": [3.86, 12.18, 3.16], "O83": [8.54, 5.4, 8.36], "O84": [1.99, 4.29, 11.29], "O85": [2.57, 0.61, 6.73], "O86": [9.27, 11.73, 6.82], "O87": [14.35, 10.63, 9.37], "O88": [2.57, 0.74, 0.43], "O89": [5.75, -0.14, 0.42], "O90": [3.02, 10.16, 12.54], "O91": [4.43, 5.47, 1.65], "O92": [7.6, 8.12, 4.58], "O93": [12.02, 11.83, 0.25], "O94": [8.65, 11.66, 9.81], "O95": [4.6, 6.82, 11.29], "O96": [10.21, 10.54, 4.2], "O97": [9.96, 2.22, 3.42], "O98": [6.44, 8.77, 0.72], "O99": [10.35, 7.37, 3.17], "O100": [0.09, 10.6, 7.09], "O101": [2.34, 2.74, 2.95], "O102": [8.15, 2.97, 0.99], "O103": [11.69, 1.76, 6.62], "O104": [8.92, 8.48, 7.31], "Y105": [10.28, 0.56, 11.14]}}, "gap_in_hse06_ev": 4.67, "gap_in_r2scan_ev": 3.67, "levels": [{"charges": "+1/0", "above_valence_edge_in_hse06_ev": 0.56, "below_conduction_edge_in_hse06_ev": 4.11, "above_valence_edge_in_r2scan_ev": -0.01, "notes_on_hse06": ["Here the spin changes on the atoms beside the Y, and hardly on the Y itself."]}, {"charges": "0/−1", "above_valence_edge_in_hse06_ev": 4.16, "below_conduction_edge_in_hse06_ev": 0.51, "above_valence_edge_in_r2scan_ev": 3.37, "notes_on_hse06": ["Here a carrier lies mainly on the film's atoms beyond the defect's first neighbours at charge −1, in a trap that the film has anyway or that the defect made."]}], "vertical_levels": [{"from_charge": "+1", "to_charge": "0", "above_valence_edge_in_hse06_ev": 2.4, "below_conduction_edge_in_hse06_ev": 2.27}], "states_in_hse06": [{"charge": "+1", "unpaired_electrons": 1, "carriers": "on or beside the defect", "lowest_of_the_charges_tried_at_fermi_levels": "below 0.56 eV", "formation_energy_in_r2scan_ev": -0.4, "correction_included_in_hse06_ev": -0.01, "bonds_of_the_added_Y": "O at 2.25, O at 2.28, O at 2.31, O at 2.37, O at 2.38, O at 2.39, O at 2.41 Å", "atoms_with_most_spin": [{"atom": "O93", "spin": 0.61, "from_the_added_atom_angstrom": 2.4, "bonds": "Y at 2.41, La at 2.48, La at 2.62, La at 2.67 Å"}, {"atom": "O55", "spin": 0.35, "from_the_added_atom_angstrom": 2.3, "bonds": "Y at 2.28, La at 2.35, La at 2.37, La at 2.55 Å"}], "other_minima": [{"uncorrected_energy_over_this_in_hse06_ev": -0.09, "unpaired_electrons": 1, "carriers": "some trapped elsewhere in the film"}, {"uncorrected_energy_over_this_in_hse06_ev": 0.07, "unpaired_electrons": 1}, {"uncorrected_energy_over_this_in_hse06_ev": 0.25, "unpaired_electrons": 1}], "unpaired_electrons_tried_in_either_method": [1], "starts": {"HSE06": 4, "r²SCAN": 10}, "largest_force_ev_per_angstrom": 0.032, "relaxed_positions_of_atoms_that_moved_over_0.15_angstrom": {"La1": [8.39, 1.25, 2.45], "La3": [0.07, 2.35, 2.26], "La4": [4.17, 11.49, 10.69], "La7": [10.58, 0.07, 5.36], "La20": [1.49, 2.3, 5.46], "La22": [0.97, 9.71, 11.09], "La30": [6.76, 9.07, 8.26], "La31": [4.13, 1.74, 2.15], "La37": [7.86, 10.79, 4.85], "O48": [0.61, 9.61, 2.13], "O52": [-0.08, 0.08, 3.16], "O53": [2.58, 3.77, 6.76], "O55": [11.64, 11.53, 9.99], "O57": [8.3, 0.58, 4.66], "O65": [6.04, 10.53, 9.91], "O71": [0.43, 4.29, 4.61], "O79": [8.97, 12.49, 12.64], "O88": [2.09, 1.23, 0.95], "O89": [5.79, -0.33, 0.15], "O90": [3.05, 10.27, 12.4], "O93": [12.04, 11.84, -0.16], "O94": [8.79, 11.78, 9.83], "O97": [10.12, 2.52, 3.33], "O100": [0.04, 10.78, 7.11], "O101": [2.48, 2.79, 3.36]}}, {"charge": "0", "unpaired_electrons": 0, "lowest_of_the_charges_tried_at_fermi_levels": "above 0.56 eV and below 4.16 eV", "formation_energy_in_r2scan_ev": -0.41, "bonds_of_the_added_Y": "O at 2.23, O at 2.25, O at 2.31, O at 2.41, O at 2.43, O at 2.51, O at 2.51 Å", "other_minima": [{"uncorrected_energy_over_this_in_hse06_ev": 0.07, "unpaired_electrons": 0}], "unpaired_electrons_tried_in_either_method": [0], "starts": {"HSE06": 3, "r²SCAN": 12}, "largest_force_ev_per_angstrom": 0.044, "relaxed_positions_of_atoms_that_moved_over_0.15_angstrom": {"La1": [8.34, 1.21, 2.43], "La3": [0.12, 2.4, 2.27], "La4": [4.11, 11.48, 10.73], "La7": [10.64, 0.06, 5.37], "La30": [6.74, 9.07, 8.27], "La31": [4.15, 1.73, 2.11], "La37": [7.88, 10.8, 4.86], "O57": [8.29, 0.58, 4.65], "O65": [5.96, 10.45, 9.96], "O88": [2.09, 1.26, 0.94], "O89": [5.78, -0.33, 0.15], "O90": [3.0, 10.3, 12.47], "O97": [10.1, 2.44, 3.21], "O100": [0.04, 10.75, 7.05], "O101": [2.57, 2.84, 3.33]}}, {"charge": "−1", "unpaired_electrons": 1, "carriers": "some trapped elsewhere in the film", "lowest_of_the_charges_tried_at_fermi_levels": "above 4.16 eV", "formation_energy_in_r2scan_ev": 2.96, "correction_included_in_hse06_ev": 0.12, "bonds_of_the_added_Y": "O at 2.22, O at 2.25, O at 2.30, O at 2.42, O at 2.45, O at 2.49, O at 2.54 Å", "atoms_with_most_spin": [{"atom": "La19", "spin": 0.16, "from_the_added_atom_angstrom": 7.9, "bonds": "O at 2.28, O at 2.30, O at 2.32, O at 2.33, O at 3.14 Å"}, {"atom": "La18", "spin": 0.15, "from_the_added_atom_angstrom": 9.5, "bonds": "O at 2.32, O at 2.41, O at 2.44, O at 2.46, O at 2.53, O at 2.66 Å"}, {"atom": "La35", "spin": 0.13, "from_the_added_atom_angstrom": 6.3, "bonds": "O at 2.34, O at 2.35, O at 2.45, O at 2.47, O at 2.55, O at 2.83 Å"}], "unpaired_electrons_tried_in_either_method": [1], "starts": {"HSE06": 3, "r²SCAN": 11}, "largest_force_ev_per_angstrom": 0.022, "relaxed_positions_of_atoms_that_moved_over_0.15_angstrom": {"La1": [8.25, 1.16, 2.41], "La3": [0.12, 2.37, 2.27], "La4": [4.1, 11.48, 10.74], "La19": [2.94, 5.19, 3.32], "La30": [6.74, 9.07, 8.27], "La31": [4.11, 1.74, 2.09], "O52": [0.49, 0.43, 3.72], "O56": [3.14, 6.63, 5.09], "O65": [5.94, 10.43, 9.97], "O76": [7.9, 4.59, 4.24], "O79": [8.91, 12.47, 12.57], "O88": [2.05, 1.25, 0.96], "O89": [5.78, -0.32, 0.15], "O90": [3.0, 10.31, 12.48], "O91": [4.39, 5.46, 1.5], "O97": [10.14, 2.13, 3.29], "O101": [2.53, 2.91, 3.28]}}]}